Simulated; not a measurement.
{"formula": "Y11Nb3O24", "space_group": "P1", "property": "electric field gradients and quadrupole couplings", "method": {"name": "r²SCAN", "program": "dft", "known_error": "In our tests on 74 crystals, 83 quadrupole couplings of various elements lay typically 10% from the measured ones, and within 25% four times in five, though small ones can be far off."}, "notes": ["The gradients are for atoms at rest. Vzz is the tensor's principal value of largest size. A coupling is the size of eQVzz/h, for the isotope's tabulated quadrupole moment Q (Stone, IAEA, INDC(NDS)-0833, 2021). A site's number counts its element's sites in the structure's order.", "The remaining notes are on the crystal's structure and ground state.", "In a wide-gap oxide of Ti, V, Nb, Ta, Mo or W, the gap in r²SCAN is typically 0 to 15% below the measured edge of absorption, by our tests."], "caution": "Some of these results are doubtful; see the notes after them.", "structure": {"cell": {"a": 8.298, "b": 8.341, "c": 8.4, "alpha": 70.84, "beta": 72.43, "gamma": 71.55}, "sites": [["Y", "1a", 0, 0, 0], ["Y", "1a", 0.0204, 0.8065, 0.6688], ["Y", "1a", 0.1928, 0.3597, 0.8846], ["Y", "1a", 0.2224, 0.1716, 0.547], ["Y", "1a", 0.3222, 0.9756, 0.2096], ["Y", "1a", 0.4964, 0.4984, 0.4829], ["Y", "1a", 0.5272, 0.3044, 0.1543], ["Y", "1a", 0.6888, 0.8657, 0.3792], ["Y", "1a", 0.715, 0.6658, 0.0452], ["Y", "1a", 0.8331, 0.4644, 0.6923], ["Y", "1a", 0.8868, 0.1964, 0.3512], ["Nb", "1a", 0.1001, 0.5956, 0.2815], ["Nb", "1a", 0.4001, 0.6835, 0.8271], ["Nb", "1a", 0.6059, 0.0815, 0.7666], ["O", "1a", 0.0108, 0.3782, 0.4073], ["O", "1a", 0.034, 0.2408, 0.7827], ["O", "1a", 0.0963, 0.1706, 0.1104], ["O", "1a", 0.1175, 0.0065, 0.4537], ["O", "1a", 0.1865, 0.802, 0.1727], ["O", "1a", 0.2107, 0.8894, 0.7831], ["O", "1a", 0.2713, 0.5255, 0.0262], ["O", "1a", 0.2862, 0.5992, 0.6936], ["O", "1a", 0.3163, 0.4416, 0.3597], ["O", "1a", 0.3969, 0.2278, 0.6747], ["O", "1a", 0.4436, 0.0749, 0.354], ["O", "1a", 0.4725, 0.1635, 0.9811], ["O", "1a", 0.5074, 0.8576, 0.8767], ["O", "1a", 0.5357, 0.7502, 0.2789], ["O", "1a", 0.5816, 0.6678, 0.6145], ["O", "1a", 0.6076, 0.5138, 0.9248], ["O", "1a", 0.6816, 0.417, 0.2542], ["O", "1a", 0.6988, 0.2913, 0.6364], ["O", "1a", 0.7441, 0.9874, 0.5636], ["O", "1a", 0.777, 0.0915, 0.1902], ["O", "1a", 0.8136, 0.9446, 0.8689], ["O", "1a", 0.9042, 0.7136, 0.1715], ["O", "1a", 0.9418, 0.5673, 0.8504], ["O", "1a", 0.9678, 0.6764, 0.486]], "relaxed_in": "r²SCAN", "starting_structure": "a guess, made by putting other elements into another crystal's structure, and relaxing or resizing it with learned potentials"}, "values": {"sites": {"Y1": {"Vzz_1e21_V_per_m2": -7.45, "asymmetry": 0.08}, "Y2": {"Vzz_1e21_V_per_m2": -13.5, "asymmetry": 0.14}, "Y3": {"Vzz_1e21_V_per_m2": -9.92, "asymmetry": 0.23}, "Y4": {"Vzz_1e21_V_per_m2": 13.0, "asymmetry": 0.7}, "Y5": {"Vzz_1e21_V_per_m2": -12.1, "asymmetry": 0.81}, "Y6": {"Vzz_1e21_V_per_m2": -9.83, "asymmetry": 0.2}, "Y7": {"Vzz_1e21_V_per_m2": -9.47, "asymmetry": 0.58}, "Y8": {"Vzz_1e21_V_per_m2": -8.17, "asymmetry": 0.78}, "Y9": {"Vzz_1e21_V_per_m2": -9.63, "asymmetry": 0.39}, "Y10": {"Vzz_1e21_V_per_m2": 7.96, "asymmetry": 0.7}, "Y11": {"Vzz_1e21_V_per_m2": -10.0, "asymmetry": 0.37}, "Nb1": {"Vzz_1e21_V_per_m2": 19.3, "asymmetry": 0.4, "Vzz_axis": "at 82° to its shortest bond (to O)", "isotope": "93Nb", "quadrupole_coupling_size_MHz": 149, "highest_NQR_line_MHz": 24.5}, "Nb2": {"Vzz_1e21_V_per_m2": -13.1, "asymmetry": 0.74, "Vzz_axis": "at 30° to its shortest bond (to O)", "isotope": "93Nb", "quadrupole_coupling_size_MHz": 101, "highest_NQR_line_MHz": 16.1}, "Nb3": {"Vzz_1e21_V_per_m2": 8.75, "asymmetry": 0.8, "Vzz_axis": "at 42° to its shortest bond (to O)", "isotope": "93Nb", "quadrupole_coupling_size_MHz": 67.7, "highest_NQR_line_MHz": 10.7}, "O1": {"Vzz_1e21_V_per_m2": 2.34, "asymmetry": 0.42, "isotope": "17O", "quadrupole_coupling_size_MHz": 1.45, "highest_NQR_line_MHz": 0.42}, "O2": {"Vzz_1e21_V_per_m2": 2.11, "asymmetry": 0.57, "isotope": "17O", "quadrupole_coupling_size_MHz": 1.3, "highest_NQR_line_MHz": 0.371}, "O3": {"Vzz_1e21_V_per_m2": 2.5, "asymmetry": 0.77, "isotope": "17O", "quadrupole_coupling_size_MHz": 1.55, "highest_NQR_line_MHz": 0.425}, "O4": {"Vzz_1e21_V_per_m2": 1.95, "asymmetry": 0.44, "isotope": "17O", "quadrupole_coupling_size_MHz": 1.21, "highest_NQR_line_MHz": 0.35}, "O5": {"Vzz_1e21_V_per_m2": -1.54, "asymmetry": 0.84, "isotope": "17O", "quadrupole_coupling_size_MHz": 0.954, "highest_NQR_line_MHz": 0.259}, "O6": {"Vzz_1e21_V_per_m2": -3.24, "asymmetry": 0.15, "isotope": "17O", "quadrupole_coupling_size_MHz": 2.01, "highest_NQR_line_MHz": 0.6}, "O7": {"Vzz_1e21_V_per_m2": 4.29, "asymmetry": 0.32, "isotope": "17O", "quadrupole_coupling_size_MHz": 2.65, "highest_NQR_line_MHz": 0.781}, "O8": {"Vzz_1e21_V_per_m2": -3.68, "asymmetry": 0.87, "isotope": "17O", "quadrupole_coupling_size_MHz": 2.28, "highest_NQR_line_MHz": 0.615}, "O9": {"Vzz_1e21_V_per_m2": 1.26, "asymmetry": 0.43, "isotope": "17O", "quadrupole_coupling_size_MHz": 0.78, "highest_NQR_line_MHz": 0.226}, "O10": {"Vzz_1e21_V_per_m2": 1.05, "asymmetry": 0.76, "isotope": "17O", "quadrupole_coupling_size_MHz": 0.652, "highest_NQR_line_MHz": 0.18}, "O11": {"Vzz_1e21_V_per_m2": 2.29, "asymmetry": 0.45, "isotope": "17O", "quadrupole_coupling_size_MHz": 1.42, "highest_NQR_line_MHz": 0.41}, "O12": {"Vzz_1e21_V_per_m2": -1.08, "asymmetry": 0.35, "isotope": "17O", "quadrupole_coupling_size_MHz": 0.667, "highest_NQR_line_MHz": 0.196}, "O13": {"Vzz_1e21_V_per_m2": -3.33, "asymmetry": 0.74, "isotope": "17O", "quadrupole_coupling_size_MHz": 2.06, "highest_NQR_line_MHz": 0.569}, "O14": {"Vzz_1e21_V_per_m2": -2.15, "asymmetry": 0.89, "isotope": "17O", "quadrupole_coupling_size_MHz": 1.33, "highest_NQR_line_MHz": 0.358}, "O15": {"Vzz_1e21_V_per_m2": 3.53, "asymmetry": 0.85, "isotope": "17O", "quadrupole_coupling_size_MHz": 2.19, "highest_NQR_line_MHz": 0.592}, "O16": {"Vzz_1e21_V_per_m2": 3.25, "asymmetry": 0.78, "isotope": "17O", "quadrupole_coupling_size_MHz": 2.01, "highest_NQR_line_MHz": 0.551}, "O17": {"Vzz_1e21_V_per_m2": -2.17, "asymmetry": 0.82, "isotope": "17O", "quadrupole_coupling_size_MHz": 1.35, "highest_NQR_line_MHz": 0.367}, "O18": {"Vzz_1e21_V_per_m2": -1.45, "asymmetry": 0.39, "isotope": "17O", "quadrupole_coupling_size_MHz": 0.898, "highest_NQR_line_MHz": 0.262}, "O19": {"Vzz_1e21_V_per_m2": -1.2, "asymmetry": 0.67, "isotope": "17O", "quadrupole_coupling_size_MHz": 0.741, "highest_NQR_line_MHz": 0.207}, "O20": {"Vzz_1e21_V_per_m2": 2.36, "asymmetry": 0.71, "isotope": "17O", "quadrupole_coupling_size_MHz": 1.46, "highest_NQR_line_MHz": 0.405}, "O21": {"Vzz_1e21_V_per_m2": -1.89, "asymmetry": 0.58, "isotope": "17O", "quadrupole_coupling_size_MHz": 1.17, "highest_NQR_line_MHz": 0.332}, "O22": {"Vzz_1e21_V_per_m2": 2.14, "asymmetry": 0.67, "isotope": "17O", "quadrupole_coupling_size_MHz": 1.33, "highest_NQR_line_MHz": 0.37}, "O23": {"Vzz_1e21_V_per_m2": 1.76, "asymmetry": 0.85, "isotope": "17O", "quadrupole_coupling_size_MHz": 1.09, "highest_NQR_line_MHz": 0.296}, "O24": {"Vzz_1e21_V_per_m2": -2.15, "asymmetry": 0.32, "isotope": "17O", "quadrupole_coupling_size_MHz": 1.33, "highest_NQR_line_MHz": 0.392}}}, "ground_state": {"method": "r²SCAN", "program": "dft", "energy_above_hull_meV_per_atom": 0, "magnetic_order": "none"}, "notes_on_the_results": {"notes": ["By Löwdin's projections, Nb1's d orbitals hold 3.03 electrons, and dxy + dx²−y² − (dxz + dyz)/2 − dz² is +0.08, with z along the axis of Vzz; Nb2's d orbitals hold 2.99 electrons, and dxy + dx²−y² − (dxz + dyz)/2 − dz² is −0.04, with z along the axis of Vzz; Nb3's d orbitals hold 3.01 electrons, and dxy + dx²−y² − (dxz + dyz)/2 − dz² is +0.06, with z along the axis of Vzz. These counts move charge from anions to cations, so they compare only between sites with like neighbours, and to about 0.03 electron. A positive imbalance makes Vzz more positive, but uneven p orbitals, which aren't counted, often outweigh it.", "Where the asymmetry is near 1, Vzz's sign and axis say little."]}, "run_times": {"this_property": ["r²SCAN single point with electric field gradients (38 atoms, 80 k-points): 31 s on 16 vCPUs (AMD EPYC).", "r²SCAN single point (38 atoms, 80 k-points): 59 s on 16 vCPUs (AMD EPYC).", "Together these used 24 vCPU-minutes."]}}